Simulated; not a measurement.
{"formula": "Ac2OTe2", "space_group": "Ibam", "property": "orbital make-up of the electronic states", "method": {"name": "r²SCAN+rVV10, with Löwdin's projections of the states", "program": "our DFT code", "known_error": "In our tests on 61 crystals, our DFT code and VASP agreed within 0.05 eV on a centre and 1 point on a share nine times in ten, but another choice of orbitals often changes a share by 10 to 60% of itself, and typically moves a centre by 0.1 eV, or by 0.3 for an early metal's d and 0.7 for a metal's p."}, "notes": ["Our DFT code projects the states on free atoms' orbitals, made orthogonal by Löwdin's method, and our own script averages over energy, so counts and shares are approximate.", "A shell's centre is the mean energy of the middle 80% of its filled states, over all its element's atoms, and its marks are the means around their 10% and 90% points. Its count includes its share of the bonds, so a formally empty shell has one too.", "What a shell has below the lowest energy that is counted, as in the 2s bands of N, O and F, is left out, so its count can be short.", "Energies are from the valence-band top, and states are counted down to −12 eV, or −17 for Te 5s. A shell may have gaps between its marks, so its centre is a mean and needn't be a level. Weight in a distant band can pull a mark far out, and the centre too.", "The shares of the highest filled and the lowest empty state are means over any states that are degenerate with them. Those within 0.3 eV can differ, since a flatter band nearby can outweigh that state.", "The rest of the states lies in shells that aren't named, such as most elements' outer s, or in no orbital, as between the atoms. Most metals' empty p shells aren't projected on, so their neighbours' counts and shares take in part of that weight.", "The d shell of Ac is wide enough to take in part of the neighbours' states, so its weight in the filled states can be too high.", "The f shell of Ac is empty in the free atom, so its count is mixed in from other states, and its weight in the filled states depends much on the projection.", "r²SCAN puts the empty f levels of Ac too low, so their share of the lowest empty states can be too high.", "These states are calculated without spin–orbit coupling, which would split Te 5p.", "The remaining notes are on the crystal's structure and ground state.", "Without spin–orbit coupling, a narrow gap in r²SCAN+rVV10 of a compound of Sb, Te, Hg or Tl can be too wide as well as too narrow.", "With spin–orbit coupling a gap in r²SCAN+rVV10 is usually too narrow, so it needn't be nearer the real one than the gap without."], "values": {"filled_shells": {"Ac 6d": {"electrons_per_atom": 1.5, "centre_eV": -3.0, "lower_mark_eV": -8.6, "upper_mark_eV": -1.0}, "Ac 5f": {"electrons_per_atom": 0.5, "centre_eV": -2.52, "lower_mark_eV": -8.0, "upper_mark_eV": -0.7}, "O 2p": {"electrons_per_atom": 4.6, "centre_eV": -3.38, "lower_mark_eV": -3.9, "upper_mark_eV": -1.5}, "Te 5s": {"electrons_per_atom": 1.6, "centre_eV": -10.0, "lower_mark_eV": -10.5, "upper_mark_eV": -9.7}, "Te 5p": {"electrons_per_atom": 4.4, "centre_eV": -1.55, "lower_mark_eV": -2.9, "upper_mark_eV": -0.6}}, "shares_within_0.3_eV_of_the_valence_band_top_percent": {"Te 5p": 79, "O 2p": 7, "Ac 5f": 6, "Ac 6d": 6, "the rest": 3}, "shares_within_0.3_eV_of_the_conduction_band_bottom_percent": {"Ac 6d": 91, "Ac 5f": 3, "Te 5p": 3, "the rest": 3}, "shares_of_the_highest_filled_state_percent": {"Te 5p": 81, "Ac 5f": 8, "O 2p": 7, "Ac 6d": 2, "the rest": 2}, "shares_of_the_lowest_empty_state_percent": {"Ac 6d": 96, "Ac 5f": 2, "the rest": 3}}, "structure": {"cell": {"a": 6.995, "b": 13.446, "c": 6.533}, "sites": [["Ac", "8j", 0.1889, 0.1006, 0], ["O", "4a", 0, 0, 0.25], ["Te", "8j", 0.1757, 0.3525, 0]], "relaxed_in": "r²SCAN+rVV10", "starting_structure": "a calculated one from the Alexandria database"}, "ground_state": {"method": "r²SCAN+rVV10", "program": "our DFT code", "energy_above_hull_meV_per_atom": 21, "magnetic_order": "none"}, "run_times": {"this_property": ["Our DFT code, r²SCAN+rVV10 single point with density of states (10 atoms, 5×5×5 k-mesh, 10×10×10 k-mesh for the density of states): 27 s on 16 vCPUs (AMD EPYC)."]}}